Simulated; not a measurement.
{"title": "Infrared bands before and after a step. Dissociative adsorption, on bare InP(110): SiMe₃(NMe₂) dissociates at its bond to NMe₂", "sort": "dissociative adsorption", "process": "Steps of this sort occur in an inhibitor's adsorption for area-selective deposition. These molecules and this surface are one of many combinations that were calculated for comparison, and need not be a working process.", "equation": "SiMe₃(NMe₂) → SiMe₃* + NMe₂*", "notation": "A star marks what is bound to the surface. Me is methyl and NMe₂ is dimethylamido.", "surface": "bare InP(110)", "molecules": ["SiMe₃(NMe₂), (dimethylamino)trimethylsilane (DMATMS)"], "series": [{"series": "on several surfaces: SiMe₃(NMe₂) dissociates at its bond to NMe₂", "what_changes": "the surface", "here": "bare InP(110)"}], "method": {"structures": "The slab was cut from the bulk crystal, with 5 atomic layers and a bare, relaxed back. The lowest 2 are held. The cell has r²SCAN+rVV10's own lattice constants. A learned potential (or in a few steps a rule) proposed the step's product, and r²SCAN+rVV10 in our DFT code relaxed it and the surface before the step. Lower forms may exist. The periodic cell is 12.49 by 11.77 Å at 90°, with about 10 Å of vacuum along z. For this record each method relaxed all but the 24 held atoms again, in that same cell, by our quasi-Newton optimiser on VASP's forces, to 0.015 eV/Å unless a doubt says otherwise.", "dft": "Plane-wave PAW DFT in VASP 6.6.1, with a cutoff of 520 eV, a 2×2 mesh of k-points shifted from Γ by 0.5 and 0.5 of a step, Gaussian smearing of 0.01 eV, a dipole correction, and no spin unless a note says so. A value is r²SCAN+rVV10's unless it names another method.", "vibrations": "Each method's force constants are from central differences of its forces, at ±0.03 Å, or ±0.015 Å for an H on C, N, O, F or another H. Only the atoms whose positions are listed move: the added and the reacting groups, some other groups whose bond to H the step stretches, shortens or turns, and some of the atoms that hold them. The others are held in place, and atoms that a translation of the slab relates share their constants.", "bands": "A band gathers nearby modes with one assignment, and gives their summed intensity and their mean wavenumber, weighted by the intensities of r²SCAN+rVV10's modes. Another method's modes, and those with every moving H replaced by D, are matched by overlap, and left out where that is poor. Modes under 300 cm⁻¹ aren't given, nor the slab's own, nor most that are dark because like groups move out of phase. A band's coupling is the kinetic energy that the held neighbours would have as free masses, as a share of its own. It's stated from 4%, where the band is less sure, and the band is left out from 8%, or from 30% for a ligand's own motion. Some that are given still lie among the slab's own phonons, and would mix with them.", "assignments": "Our code makes the assignments, by each bond's share of the potential energy and the bends' kinetic energies. Shares are rough for bends, and for bonds in a ring or a bridge, so a name with a share under half is unsure too. “On” lists a group's bonded neighbours, and a dash says nothing of a bond's order. Symmetric and antisymmetric compare a bridge's bonds to like atoms, and otherwise the like bonds of the atom that is named first. A skeletal bend changes the directions of the named atom's bonds to heavy atoms. Its share is scaled down above 1100 cm⁻¹, where such motion is mostly recoil. A force constant is the Cartesian one between the bond's two atoms, along the bond, and not a valence one.", "intensities": "An intensity is the usual double-harmonic one, per mole of cells, for only the named directions of the field. The normal one is from the slope of the whole cell's dipole, so it includes the slab's screening, and is that for a field in the vacuum. That slope is found from the forces in fields of ±0.1 V/Å. The in-plane one sums both directions, from PBEsol's Born charges by perturbation theory, with no dipole correction. These are rough on so few k-points, and what their sum misses zero by is taken off the slab's own heavy atoms. ", "anharmonicity": "“With anharmonicity” is an estimate for stretches of H, which takes each bond as a Morse oscillator whose exponent is from DFT's forces at ±0.06 Å, with one exponent for all of a carbon's H. It's rough for hydrogen-bonded groups."}, "known_errors": ["Against 31 measured bands of groups on semiconductors, r²SCAN+rVV10's wavenumbers (with anharmonicity for stretches of H, and otherwise harmonic) are a median 0.6% off, or 12 cm⁻¹, with 12 too high. 30 are within 6%, and the worst is 7% off. Of 23 differences of 20 cm⁻¹ or more between like bands, 23 have the right sign, and their median error is 30%. That passed our marks, which were a median of 2.5%, nine in ten within 6%, four signs in five, and differences to 50%.", "Intensities weren't checked on surfaces. In 21 measured bands of 8 small gases, r²SCAN+rVV10's are a median 18% off, and lie between 0.7 and 1.6 times the measured ones, which are themselves unsure by 10 to 20%.", "On 10 structures, letting one more shell of atoms move moved the bands above 1200 cm⁻¹ by a median of under 0.1% (at most 0.9%), and moved or split the lower ones by a median 0.7% (at most 7.4%). The former's intensities of over 10 km/mol changed by a median of under 1% (at most 87%).", "On 10 structures, a cutoff of 800 eV with finer grids (or on a metal a finer k-mesh and semicore shells) moved the bands above 1200 cm⁻¹ by a median 0.4% (at most 0.9%), and moved or split the lower ones by a median 0.2% (at most 2.1%). The former's intensities of over 10 km/mol changed by a median 3% (at most 25%).", "Wavenumbers are unscaled, and are for this one structure at rest, with its periodic images moving in phase. Overtones, Fermi resonances, line widths, temperature, other conformers and sites, and coupling to groups that are held are all left out."], "after_the_step": {"moving_atoms": "InSiPC₅H₁₅N", "modes_given": "48 of 72", "bands": [{"assignment": "antisymmetric C–H stretch of CH₃ on Si", "at": "C62 C66 C70", "modes": 6, "harmonic_per_cm": {"r²SCAN+rVV10": 3084, "rev-vdW-DF2": 2998, "PBEsol": 3025}, "range_per_cm": [3066, 3114], "by_field_per_cm": {"normal": 3079, "in_plane": 3089}, "with_anharmonicity_per_cm": 2955, "harmonic_with_D_per_cm": 2281, "normal_intensity_km_per_mol": {"r²SCAN+rVV10": 13, "rev-vdW-DF2": 13, "PBEsol": 6.4}, "in_plane_intensity_km_per_mol": {"PBEsol": 15}, "bond_Å": {"r²SCAN+rVV10": 1.095, "rev-vdW-DF2": 1.103, "PBEsol": 1.104}, "force_constant_eV_per_Å2": 29.9}, {"assignment": "antisymmetric C–H stretch of CH₃ on N", "at": "C74 C76", "modes": 2, "harmonic_per_cm": {"r²SCAN+rVV10": 3041, "rev-vdW-DF2": 2960, "PBEsol": 2969}, "range_per_cm": [3036, 3045], "with_anharmonicity_per_cm": 2909, "harmonic_with_D_per_cm": 2249, "normal_intensity_km_per_mol": {"r²SCAN+rVV10": 7.7, "rev-vdW-DF2": 5.1, "PBEsol": 5.4}, "in_plane_intensity_km_per_mol": {"PBEsol": 54}, "bond_Å": {"r²SCAN+rVV10": 1.096, "rev-vdW-DF2": 1.105, "PBEsol": 1.107}, "force_constant_eV_per_Å2": 28.6}, {"assignment": "symmetric C–H stretch of CH₃ on Si", "at": "C62 C66 C70", "modes": 3, "harmonic_per_cm": {"r²SCAN+rVV10": 2984, "rev-vdW-DF2": 2907, "PBEsol": 2913}, "range_per_cm": [2976, 3007], "with_anharmonicity_per_cm": 2854, "harmonic_with_D_per_cm": 2142, "normal_intensity_km_per_mol": {"r²SCAN+rVV10": 2.8, "rev-vdW-DF2": 3.2, "PBEsol": 2.1}, "in_plane_intensity_km_per_mol": {"PBEsol": 58}, "bond_Å": {"r²SCAN+rVV10": 1.095, "rev-vdW-DF2": 1.104, "PBEsol": 1.105}, "force_constant_eV_per_Å2": 29.7}, {"assignment": "C–H stretch of CH₃ on N", "at": "C74", "modes": 1, "harmonic_per_cm": {"r²SCAN+rVV10": 2951, "rev-vdW-DF2": 2865, "PBEsol": 2883}, "with_anharmonicity_per_cm": 2820, "harmonic_with_D_per_cm": 2182, "normal_intensity_km_per_mol": {"r²SCAN+rVV10": 26, "rev-vdW-DF2": 29, "PBEsol": 21}, "in_plane_intensity_km_per_mol": {"PBEsol": 6.0}, "bond_Å": {"r²SCAN+rVV10": 1.103, "rev-vdW-DF2": 1.112, "PBEsol": 1.113}, "force_constant_eV_per_Å2": 27.0}, {"assignment": "antisymmetric C–H stretch of CH₃ on N", "at": "C76", "modes": 1, "harmonic_per_cm": {"r²SCAN+rVV10": 2933, "rev-vdW-DF2": 2847, "PBEsol": 2860}, "with_anharmonicity_per_cm": 2801, "harmonic_with_D_per_cm": 2168, "normal_intensity_km_per_mol": {"r²SCAN+rVV10": 60, "rev-vdW-DF2": 61, "PBEsol": 59}, "in_plane_intensity_km_per_mol": {"PBEsol": 56}, "bond_Å": {"r²SCAN+rVV10": 1.104, "rev-vdW-DF2": 1.114, "PBEsol": 1.115}, "force_constant_eV_per_Å2": 26.5}, {"assignment": "C–H stretch of CH₃ on N", "at": "C74 C76", "modes": 1, "harmonic_per_cm": {"r²SCAN+rVV10": 2900, "rev-vdW-DF2": 2817, "PBEsol": 2825}, "with_anharmonicity_per_cm": 2768, "harmonic_with_D_per_cm": 2087, "normal_intensity_km_per_mol": {"r²SCAN+rVV10": 17, "rev-vdW-DF2": 13, "PBEsol": 13}, "in_plane_intensity_km_per_mol": {"PBEsol": 210}, "bond_Å": {"r²SCAN+rVV10": 1.105, "rev-vdW-DF2": 1.114, "PBEsol": 1.116}, "force_constant_eV_per_Å2": 26.2}, {"assignment": "symmetric C–H stretch of CH₃ on N", "at": "C74 C76", "modes": 1, "harmonic_per_cm": {"r²SCAN+rVV10": 2895, "rev-vdW-DF2": 2813, "PBEsol": 2813}, "with_anharmonicity_per_cm": 2763, "harmonic_with_D_per_cm": 2080, "normal_intensity_km_per_mol": {"r²SCAN+rVV10": 0.0, "rev-vdW-DF2": 0.7, "PBEsol": 0.9}, "in_plane_intensity_km_per_mol": {"PBEsol": 420}, "bond_Å": {"r²SCAN+rVV10": 1.104, "rev-vdW-DF2": 1.114, "PBEsol": 1.116}, "force_constant_eV_per_Å2": 26.3}, {"assignment": "antisymmetric deformation of CH₃ on N", "at": "C74 C76", "modes": 3, "harmonic_per_cm": {"r²SCAN+rVV10": 1487, "rev-vdW-DF2": 1441, "PBEsol": 1419}, "range_per_cm": [1464, 1498], "harmonic_with_D_per_cm": 1072, "normal_intensity_km_per_mol": {"r²SCAN+rVV10": 3.2, "rev-vdW-DF2": 3.3, "PBEsol": 4.5}, "in_plane_intensity_km_per_mol": {"PBEsol": 44}}, {"assignment": "antisymmetric deformation of CH₃ on Si", "at": "C62 C66 C70", "share_percent": 80, "mixed_with": "antisymmetric deformation of CH₃ on N (14%)", "modes": 7, "harmonic_per_cm": {"r²SCAN+rVV10": 1434, "rev-vdW-DF2": 1395, "PBEsol": 1370}, "range_per_cm": [1419, 1453], "harmonic_with_D_per_cm": 1034, "normal_intensity_km_per_mol": {"r²SCAN+rVV10": 5.2, "rev-vdW-DF2": 4.7, "PBEsol": 4.8}, "in_plane_intensity_km_per_mol": {"PBEsol": 100}}, {"assignment": "umbrella of CH₃ on N", "at": "C74 C76", "mixed_with": "antisymmetric deformation of CH₃ on Si (16%)", "modes": 2, "harmonic_per_cm": {"r²SCAN+rVV10": 1429, "rev-vdW-DF2": 1389, "PBEsol": 1367}, "range_per_cm": [1417, 1442], "harmonic_with_D_per_cm": 1087, "normal_intensity_km_per_mol": {"r²SCAN+rVV10": 4.3, "rev-vdW-DF2": 4.8, "PBEsol": 3.7}, "in_plane_intensity_km_per_mol": {"PBEsol": 8.4}}, {"assignment": "rock of CH₃ on N", "at": "C74 C76", "share_percent": 74, "modes": 1, "harmonic_per_cm": {"r²SCAN+rVV10": 1247, "rev-vdW-DF2": 1207, "PBEsol": 1203}, "normal_intensity_km_per_mol": {"r²SCAN+rVV10": 0.1, "rev-vdW-DF2": 0.2, "PBEsol": 1.2}, "in_plane_intensity_km_per_mol": {"PBEsol": 61}}, {"assignment": "umbrella of CH₃ on Si", "at": "C62 C66 C70", "modes": 3, "harmonic_per_cm": {"r²SCAN+rVV10": 1238, "rev-vdW-DF2": 1211, "PBEsol": 1178}, "range_per_cm": [1232, 1260], "by_field_per_cm": {"normal": 1250, "in_plane": 1236}, "harmonic_with_D_per_cm": 978, "normal_intensity_km_per_mol": {"r²SCAN+rVV10": 11, "rev-vdW-DF2": 8.2, "PBEsol": 8.0}, "in_plane_intensity_km_per_mol": {"PBEsol": 190}}, {"assignment": "antisymmetric N–C stretch of CH₃ on N", "at": "C74 C76", "share_percent": 79, "modes": 1, "harmonic_per_cm": {"r²SCAN+rVV10": 1190, "rev-vdW-DF2": 1165, "PBEsol": 1194}, "harmonic_with_D_per_cm": 1183, "normal_intensity_km_per_mol": {"r²SCAN+rVV10": 0.8, "rev-vdW-DF2": 0.7, "PBEsol": 2.5}, "in_plane_intensity_km_per_mol": {"PBEsol": 42}, "bond_Å": {"r²SCAN+rVV10": 1.445, "rev-vdW-DF2": 1.449, "PBEsol": 1.44}, "force_constant_eV_per_Å2": 20.9}, {"assignment": "rock of CH₃ on N", "at": "C74 C76", "modes": 3, "harmonic_per_cm": {"r²SCAN+rVV10": 1116, "rev-vdW-DF2": 1082, "PBEsol": 1070}, "range_per_cm": [1072, 1139], "harmonic_with_D_per_cm": 885, "normal_intensity_km_per_mol": {"r²SCAN+rVV10": 0.4, "rev-vdW-DF2": 0.4, "PBEsol": 0.9}, "in_plane_intensity_km_per_mol": {"PBEsol": 21}}, {"assignment": "symmetric N–C stretch of CH₃ on N", "at": "C74 C76", "modes": 1, "harmonic_per_cm": {"r²SCAN+rVV10": 962, "rev-vdW-DF2": 935, "PBEsol": 958}, "harmonic_with_D_per_cm": 833, "normal_intensity_km_per_mol": {"r²SCAN+rVV10": 15, "rev-vdW-DF2": 14, "PBEsol": 13}, "in_plane_intensity_km_per_mol": {"PBEsol": 110}, "bond_Å": {"r²SCAN+rVV10": 1.445, "rev-vdW-DF2": 1.449, "PBEsol": 1.44}, "force_constant_eV_per_Å2": 20.9}, {"assignment": "rock of CH₃ on Si", "at": "C66", "modes": 1, "harmonic_per_cm": {"r²SCAN+rVV10": 884, "rev-vdW-DF2": 862, "PBEsol": 851}, "harmonic_with_D_per_cm": 734, "normal_intensity_km_per_mol": {"r²SCAN+rVV10": 0.2, "rev-vdW-DF2": 0.1, "PBEsol": 0.1}, "in_plane_intensity_km_per_mol": {"PBEsol": 78}}, {"assignment": "rock of CH₃ on Si", "at": "C62 C66 C70", "modes": 2, "harmonic_per_cm": {"r²SCAN+rVV10": 842, "rev-vdW-DF2": 824, "PBEsol": 810}, "range_per_cm": [841, 847], "by_field_per_cm": {"normal": 846, "in_plane": 841}, "harmonic_with_D_per_cm": 703, "normal_intensity_km_per_mol": {"r²SCAN+rVV10": 46, "rev-vdW-DF2": 40, "PBEsol": 44}, "in_plane_intensity_km_per_mol": {"PBEsol": 310}}, {"assignment": "rock of CH₃ on Si", "at": "C62 C66 C70", "share_percent": 51, "mixed_with": "antisymmetric Si–C stretch of CH₃ on Si (37%)", "modes": 2, "harmonic_per_cm": {"r²SCAN+rVV10": 754, "rev-vdW-DF2": 738, "PBEsol": 732}, "range_per_cm": [753, 758], "normal_intensity_km_per_mol": {"r²SCAN+rVV10": 1.5, "rev-vdW-DF2": 1.1, "PBEsol": 1.0}, "in_plane_intensity_km_per_mol": {"PBEsol": 34}}, {"assignment": "rock of CH₃ on Si", "at": "C62 C66 C70", "share_percent": 73, "mixed_with": "antisymmetric Si–C stretch of CH₃ on Si (23%)", "modes": 2, "harmonic_per_cm": {"r²SCAN+rVV10": 702, "rev-vdW-DF2": 689, "PBEsol": 677}, "range_per_cm": [683, 709], "harmonic_with_D_per_cm": 539, "normal_intensity_km_per_mol": {"r²SCAN+rVV10": 0.1, "rev-vdW-DF2": 0.5, "PBEsol": 0.1}, "in_plane_intensity_km_per_mol": {"PBEsol": 6.2}}, {"assignment": "antisymmetric Si–C stretch of CH₃ on Si", "at": "C66 C70", "share_percent": 57, "mixed_with": "rock of CH₃ on Si (37%)", "modes": 1, "harmonic_per_cm": {"r²SCAN+rVV10": 689, "rev-vdW-DF2": 670, "PBEsol": 668}, "harmonic_with_D_per_cm": 549, "normal_intensity_km_per_mol": {"r²SCAN+rVV10": 0.9, "rev-vdW-DF2": 0.5, "PBEsol": 0.4}, "in_plane_intensity_km_per_mol": {"PBEsol": 15}, "bond_Å": {"r²SCAN+rVV10": 1.871, "rev-vdW-DF2": 1.882, "PBEsol": 1.875}, "force_constant_eV_per_Å2": 14.0}, {"assignment": "symmetric Si–C stretch of CH₃ on Si", "at": "C62 C66 C70", "modes": 1, "harmonic_per_cm": {"r²SCAN+rVV10": 627, "rev-vdW-DF2": 609, "PBEsol": 615}, "harmonic_with_D_per_cm": 564, "normal_intensity_km_per_mol": {"r²SCAN+rVV10": 4.0, "rev-vdW-DF2": 4.0, "PBEsol": 3.1}, "in_plane_intensity_km_per_mol": {"PBEsol": 36}, "bond_Å": {"r²SCAN+rVV10": 1.868, "rev-vdW-DF2": 1.88, "PBEsol": 1.873}, "force_constant_eV_per_Å2": 14.3}, {"assignment": "In–N stretch of N on two C and In", "at": "N75", "share_percent": 42, "mixed_with": "skeletal bend at N on two C and In (32%)", "modes": 1, "harmonic_per_cm": {"r²SCAN+rVV10": 503, "rev-vdW-DF2": 482, "PBEsol": 480}, "harmonic_with_D_per_cm": 443, "normal_intensity_km_per_mol": {"r²SCAN+rVV10": 2.2, "rev-vdW-DF2": 1.4, "PBEsol": 1.7}, "in_plane_intensity_km_per_mol": {"PBEsol": 10}, "bond_Å": {"r²SCAN+rVV10": 2.087, "rev-vdW-DF2": 2.104, "PBEsol": 2.084}, "force_constant_eV_per_Å2": 10.9}, {"assignment": "P–Si stretch of Si on three C and P", "at": "Si61", "modes": 1, "harmonic_per_cm": {"r²SCAN+rVV10": 430, "rev-vdW-DF2": 410, "PBEsol": 419}, "harmonic_with_D_per_cm": 417, "normal_intensity_km_per_mol": {"r²SCAN+rVV10": 8.5, "rev-vdW-DF2": 7.4, "PBEsol": 6.6}, "in_plane_intensity_km_per_mol": {"PBEsol": 28}, "bond_Å": {"r²SCAN+rVV10": 2.27, "rev-vdW-DF2": 2.287, "PBEsol": 2.278}, "force_constant_eV_per_Å2": 8.1}, {"assignment": "torsion of CH₃ on N", "at": "C76", "share_percent": 45, "mixed_with": "skeletal bend at N on two C and In (16%); skeletal bend at In on N and three P (16%)", "modes": 1, "harmonic_per_cm": {"r²SCAN+rVV10": 314, "rev-vdW-DF2": 301, "PBEsol": 289}, "normal_intensity_km_per_mol": {"r²SCAN+rVV10": 2.4, "rev-vdW-DF2": 2.2, "PBEsol": 3.2}, "in_plane_intensity_km_per_mol": {"PBEsol": 1.9}, "lower_modes": "Most of the intensity with this assignment is in modes under 300 cm⁻¹, which aren't given, if all three directions of the field are summed."}], "agreement": "rev-vdW-DF2's wavenumbers lie a mean 2.9% below r²SCAN+rVV10's, and it agrees on the order of 52 of 52 pairs of bands 20 to 200 cm⁻¹ apart. PBEsol's wavenumbers lie a mean 3.2% below r²SCAN+rVV10's, and it agrees on the order of 51 of 52 pairs of bands 20 to 200 cm⁻¹ apart.", "positions_Å": "In50 4.39 5.96 13.40; P60 2.11 7.28 13.27; Si61 1.89 8.39 15.24; C62 3.57 8.99 15.77; H63 4.06 9.58 14.98; H64 3.48 9.62 16.66; H65 4.23 8.15 16.00; C66 0.75 9.86 15.04; H67 -0.19 9.59 14.55; H68 1.28 10.62 14.45; H69 0.52 10.30 16.01; C70 1.18 7.19 16.49; H71 1.82 6.31 16.58; H72 0.17 6.87 16.21; H73 1.12 7.67 17.47; C74 5.48 5.07 16.10; N75 4.26 5.23 15.35; C76 3.32 4.18 15.67; H77 6.19 5.88 15.87; H78 5.99 4.11 15.92; H79 5.27 5.12 17.18; H80 2.39 4.30 15.10; H81 3.06 4.21 16.74; H82 3.70 3.17 15.45"}, "difference_spectrum": {"about": "r²SCAN+rVV10's harmonic spectrum of the moving groups alone, after the step less before, for a field along the normal, with Gaussian lines 20 cm⁻¹ wide at half height. These are its largest peaks above 1020 cm⁻¹ that come from the bands given, each as the km/mol of one line of the same height. A band that only shifts makes a loss beside a gain, though one of the two can be too low or too weak to be listed. Gases aren't included. Nor are any groups that were held, whose intensities can change by as much or more, as an adsorbate screens or turns them.", "peaks": [{"per_cm": 3079, "gain": 10, "mostly": "antisymmetric C–H stretch of CH₃ on Si"}, {"per_cm": 3039, "gain": 7.0, "mostly": "antisymmetric C–H stretch of CH₃ on N"}, {"per_cm": 3008, "gain": 2.2, "mostly": "symmetric C–H stretch of CH₃ on Si"}, {"per_cm": 2934, "gain": 63, "mostly": "antisymmetric C–H stretch of CH₃ on N"}, {"per_cm": 2900, "gain": 17, "mostly": "C–H stretch of CH₃ on N"}, {"per_cm": 1438, "gain": 6.7, "mostly": "umbrella of CH₃ on N"}, {"per_cm": 1258, "gain": 7.2, "mostly": "umbrella of CH₃ on Si"}, {"per_cm": 1233, "gain": 3.3, "mostly": "umbrella of CH₃ on Si"}]}, "notes": ["No bands were calculated before the step, where the reacting site has only bare atoms."], "run_times": ["r²SCAN+rVV10 relaxation in VASP, after a rough warm-up in PBEsol (82 atoms): 2,132 s on 32 vCPUs (AMD EPYC).", "r²SCAN+rVV10 force constants and dipole derivatives by finite differences in VASP, after a rough warm-up in PBEsol, 7 runs (82 atoms): 2,161 to 13,656 s each on 32 vCPUs (AMD EPYC, Intel Xeon).", "r²SCAN+rVV10 forces in two fields along the normal in VASP, after a rough warm-up in PBEsol (82 atoms): 1,264 s on 32 vCPUs (AMD EPYC).", "rev-vdW-DF2 relaxation in VASP, after a rough warm-up in PBEsol (82 atoms): 3,440 s on 16 vCPUs (AMD EPYC).", "rev-vdW-DF2 force constants and dipole derivatives by finite differences in VASP, after a rough warm-up in PBEsol, 4 runs (82 atoms): 11,545 to 15,800 s each on 16 vCPUs (AMD EPYC, Intel Xeon).", "rev-vdW-DF2 forces in two fields along the normal in VASP, after a rough warm-up in PBEsol (82 atoms): 1,598 s on 16 vCPUs (AMD EPYC).", "PBEsol relaxation in VASP, after a rough warm-up in PBEsol (82 atoms): 1,162 s on 16 vCPUs (AMD EPYC).", "PBEsol force constants and dipole derivatives by finite differences in VASP, after a rough warm-up in PBEsol, 4 runs (82 atoms): 8,075 to 13,293 s each on 16 vCPUs (AMD EPYC, Intel Xeon).", "PBEsol Born charges by perturbation theory in VASP, after a rough warm-up in PBEsol (82 atoms): 8,427 s on 16 vCPUs (AMD EPYC).", "PBEsol forces in two fields along the normal in VASP, after a rough warm-up in PBEsol (82 atoms): 873 s on 16 vCPUs (AMD EPYC)."]}